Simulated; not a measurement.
{"formula": "Ba2ZnWO6", "space_group": "Fm-3m", "property": "the band gap in LAK, TASK, mTASK or HLE17, semilocal stand-ins for a hybrid", "method": {"name": "a meta-GGA made for gaps, starting from the crystal as relaxed in r²SCAN", "program": "VASP 6.6.1", "settings": {"functional": "LAK"}, "run_in": "LAK", "in_general": "Each meta-GGA is self-consistent on the ground state's structure and magnetic order, without spin–orbit coupling. In our tests against measured gaps, mean errors for s–p semiconductors and wide-gap insulators were: TASK +0.1 and −0.5 eV, mTASK +0.4 and +0.5, LAK −0.2 and −2.4, HLE17 −0.3 and −1.7, and r²SCAN −0.6 and −2.5. All were low for oxides with empty d shells, and TASK averaged −0.7 in oxides and fluorides. VASP gives the levels, and our own scripts find the band edges. Any check in GPAW calls Libxc through a wrapper of our own for LAK and HLE17, and makes some of its PAW files afresh."}, "values": {"band_gap_in_LAK_in_eV": 3.65, "excess_of_the_least_direct_gap_over_the_band_gap_in_LAK_in_eV": 0.08}, "structure": {"cell": {"a": 8.126}, "sites": [["Ba", "8c", 0.25, 0.25, 0.25], ["Zn", "4a", 0, 0, 0], ["W", "4b", 0.5, 0.5, 0.5], ["O", "24e", 0.2627, 0, 0]], "relaxed_in": "r²SCAN", "starting_structure": "a calculated one from the Materials Project"}, "notes_on_the_results": {"notes": ["Band gap in LAK, by VASP, on the structure that r²SCAN gave: 3.65 eV, indirect, from a point near k = (0.44, 0.44, 0.05) to X. The least direct gap is 3.73 eV, at X. Here k is in the reciprocal axes of the conventional cell.", "Band gap in r²SCAN itself, by our DFT code in the ground state: 3.43 eV, indirect, from a point near k = (0.44, 0.44, 0.05) to X."]}, "run_times": {"this_calculation": ["VASP, LAK ground state and band-edge search (10 atoms, 4×4×4 k-mesh): 2.7 min on 16 vCPUs (Intel Xeon)."]}}